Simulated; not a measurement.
{"formula": "Ca2La3", "space_group": "R-3m", "property": "relaxed structure and formation energy", "method": {"name": "r²SCAN", "program": "dft", "known_error": "On alloys and other crystals with few anions or none in our tests, it missed measured formation enthalpies by 0.05 eV per atom and volumes by 1.5% on average. Its competing phases and elements may have used any of our builds. Put on one zero, their energies agreed within 0.13 meV per atom in nine of ten, but about one magnetic run in fifty ended in another state."}, "notes": ["A learned potential took the relaxation's first steps, and DFT finished it. No distortion of lower symmetry was looked for, except any that an order of spins or orbitals brings, so the crystal may be unstable against one.", "The hull is built from a list of measured and predicted phases of these elements, in the same method. Most of those were relaxed by a learned potential and then loosely by DFT, which in a few left the potential's cell as it was.", "The states at the Fermi level are averaged over about 0.1 eV.", "A label such as La1 counts that element's sites, in the structure's order.", "The formation energy is relative to fcc Ca and double hcp La.", "Our list of phases has no other structure of this formula, so none was compared.", "r²SCAN can give a metal moments that are too large, or that the real one lacks, and can choose the wrong order."], "caution": "Some of these results are doubtful; see the notes after them.", "values": {"formation_energy_eV_per_atom": 0.019, "energy_above_hull_meV_per_atom": 19, "cohesive_energy_eV_per_atom": 3.17, "band_gap_eV": 0.0, "states_at_fermi_level_per_eV_per_atom": 1.07, "unenhanced_sommerfeld_coefficient_mJ_per_K2_per_mol_of_atoms": 2.51, "density_g_per_cm3": 4.1, "volume_Å3_per_atom": 40.26, "magnetic_order": "ferromagnetic", "kind_of_order_is_decided_in_this_method": false, "net_moment_μB_per_formula_unit": 0.42, "dimensions_of_bonding": 3, "is_polar": false, "nearest_neighbours_Å": {"La–La": 3.78, "Ca–Ca": 3.82}, "neighbours": {"Ca": "9 Ca (6 at 3.82 and 3 at 3.99 Å) and 3 La at 3.91 Å [cuboctahedron]", "La1": "12 La (6 at 3.78 and 6 at 3.82 Å) [cuboctahedron]", "La2": "9 La (3 at 3.78 and 6 at 3.82 Å) and 3 Ca at 3.91 Å [cuboctahedron]"}, "lowest_mixture_of_other_formulas": [{"formula": "La", "share_of_atoms": 0.6}, {"formula": "Ca", "share_of_atoms": 0.4}], "energy_above_that_mixture_meV_per_atom": 19}, "structure": {"cell": {"a": 3.822, "c": 47.728}, "sites": [["Ca", "6c", 0, 0, 0.2015], ["La", "3a", 0, 0, 0], ["La", "6c", 0, 0, 0.3975]], "relaxed_in": "r²SCAN", "before_relaxation": {"source": "a calculated one from the Alexandria database", "space_group": "R-3m", "cell": {"a": 3.777, "c": 47.254}, "sites": [["Ca", "6c", 0, 0, 0.2011], ["La", "3a", 0, 0, 0], ["La", "6c", 0, 0, 0.3966]]}}, "notes_on_the_results": {"notes": ["The relaxed crystal is itself among the listed phases, one from Alexandria.", "The magnetic order is undecided, since the lowest states are too close to rank with confidence.", "The magnetic order is in doubt, since the runs that ranked the orders may have filled the orbitals differently."]}, "run_times": {"relaxation_and_ground_state": ["The learned potential PET-MAD, first guess at the structure, which DFT may not use (5 atoms): 14 s on 4 vCPUs (AMD EPYC).", "r²SCAN single point, 6 runs: from 8 s (5 atoms, 196 k-points, light settings) to 42 s (5 atoms, 200 k-points, spin-polarised, light settings) on 4 vCPUs (AMD EPYC), summing to 2.6 min.", "r²SCAN single point, 2 runs (10 atoms, spin-polarised, light settings): 21 s (98 k-points) and 22 s (100 k-points) on 16 vCPUs (AMD EPYC).", "r²SCAN relaxation, 4 runs (spin-polarised): from 24 s (5 atoms, 200 k-points, 7 steps) to 40 s (5 atoms, 578 k-points, 5 steps) on 16 vCPUs (AMD EPYC), summing to 2.1 min.", "r²SCAN relaxation, 2 runs (10 atoms, spin-polarised): 4.4 min (100 k-points, 5 steps) and 5.8 min (289 k-points, 3 steps) on 16 vCPUs (AMD EPYC).", "r²SCAN single point (10 atoms, 289 k-points, spin-polarised): 2.9 min on 16 vCPUs (AMD EPYC).", "r²SCAN single point with band energies, 2 runs (5 atoms, 578 k-points, bands at 148 k-points, spin-polarised): 25 to 40 s each on 16 vCPUs (AMD EPYC).", "Together these used 4.7 vCPU-hours."]}}